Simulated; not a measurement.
{"formula": "Ba2InPaS6", "space_group": "P2_1/c", "property": "orbital make-up of the electronic states", "method": {"name": "r²SCAN+rVV10, with Löwdin's projections of the states", "program": "our DFT code", "known_error": "In our tests on 61 crystals, our DFT code and VASP agreed within 0.05 eV on a centre and 1 point on a share nine times in ten, but another choice of orbitals often changes a share by 10 to 60% of itself, and typically moves a centre by 0.1 eV, or by 0.3 for an early metal's d and 0.7 for a metal's p."}, "notes": ["Our DFT code projects the states on free atoms' orbitals, made orthogonal by Löwdin's method, and our own script averages over energy, so counts and shares are approximate.", "A shell's centre is the mean energy of the middle 80% of its filled states, over all its element's atoms, and its marks are the means around their 10% and 90% points. Its count includes its share of the bonds, so a formally empty shell has one too.", "Energies are from the valence-band top, and states are counted down to −12 eV, or −17 for Ba 5p, In 5s, In 5p, Pa 6d and S 3p. A shell may have gaps between its marks, so its centre is a mean and needn't be a level. Weight in a distant band can pull a mark far out, and the centre too.", "In reality the 5f states of Pa are much changed by spin–orbit coupling and by correlation, which are left out, so their figures are only a rough guide.", "The shares of the highest filled and the lowest empty state are means over any states that are degenerate with them. Those within 0.3 eV can differ, since a flatter band nearby can outweigh that state.", "The rest of the states lies in shells that aren't named, such as most elements' outer s, or in no orbital, as between the atoms. Most metals' empty p shells aren't projected on, so their neighbours' counts and shares take in part of that weight.", "The empty d shell of Ba is projected on for the shares, and not for the counts.", "The d shells of Ba and Pa are wide enough to take in part of the neighbours' states, so their weight in the filled states can be too high.", "These states are calculated without spin–orbit coupling, which would split Ba 5p and In 5p.", "The remaining notes are on the crystal's structure and ground state.", "Few compounds of Pa have been made, so a missing competing phase is likelier than usual.", "The gap in r²SCAN+rVV10 is typically 20 to 30% too narrow, by our tests."], "values": {"filled_shells": {"Ba 5p": {"electrons_per_atom": 6.0, "centre_eV": -11.75, "lower_mark_eV": -12.4, "upper_mark_eV": -10.7}, "In 5s": {"electrons_per_atom": 0.9, "centre_eV": -6.25, "lower_mark_eV": -12.2, "upper_mark_eV": -4.2}, "In 5p": {"electrons_per_atom": 1.6, "centre_eV": null, "lower_mark_eV": null, "upper_mark_eV": -2.1}, "Pa 6d": {"electrons_per_atom": 2.9, "centre_eV": null, "lower_mark_eV": null, "upper_mark_eV": -1.4}, "Pa 5f": {"electrons_per_atom": 1.7, "centre_eV": -1.01, "lower_mark_eV": -3.1, "upper_mark_eV": -0.5}, "S 3p": {"electrons_per_atom": 4.8, "centre_eV": -1.48, "lower_mark_eV": -3.4, "upper_mark_eV": -0.3}}, "shares_within_0.3_eV_of_the_valence_band_top_percent": {"S 3p": 90, "Ba 5d": 4, "Pa 5f": 3, "the rest": 3}, "shares_within_0.3_eV_of_the_conduction_band_bottom_percent": {"Pa 5f": 80, "In 5s": 8, "S 3p": 4, "Ba 5d": 2, "Pa 6d": 2, "the rest": 4}, "shares_of_the_highest_filled_state_percent": {"S 3p": 90, "Ba 5d": 3, "Pa 5f": 3, "the rest": 3}, "shares_of_the_lowest_empty_state_percent": {"Pa 5f": 73, "In 5s": 12, "Ba 5d": 6, "S 3p": 5, "the rest": 5}}, "structure": {"cell": {"a": 7.112, "b": 7.292, "c": 12.384, "beta": 124.71}, "sites": [["Ba", "4e", 0.233, 0.0582, 0.7482], ["In", "2a", 0, 0, 0], ["Pa", "2d", 0.5, 0, 0.5], ["S", "4e", 0.1644, 0.2051, 0.461], ["S", "4e", 0.257, 0.7043, 0.4609], ["S", "4e", 0.325, 0.0097, 0.249]], "relaxed_in": "r²SCAN+rVV10", "starting_structure": "a calculated one from the Alexandria database"}, "ground_state": {"method": "r²SCAN+rVV10", "program": "our DFT code", "energy_above_hull_meV_per_atom": 0, "magnetic_order": "none"}, "notes_on_the_results": {"notes": ["Part of In 5p lies far down, among the s bands, which pull its lower mark down to −12.2 eV, and can pull its centre too, which comes out at −6.01 eV, so neither is given as a value.", "Part of Pa 6d lies far down, among the s bands, which pull its lower mark down to −11.7 eV, and can pull its centre too, which comes out at −4.03 eV, so neither is given as a value.", "The highest energy at which Ba 5p holds most of the states is −11.53 eV, with no empty range between that and the next filled states."]}, "run_times": {"this_property": ["Our DFT code, r²SCAN+rVV10 single point with density of states, 2 runs (20 atoms, 48 k-points, 384-point k-mesh for the density of states): 39 to 55 s each on 16 vCPUs (AMD EPYC).", "Of these, the runs added for the analysis of the shells (methods run: r²SCAN+rVV10) used 10 vCPU-minutes.", "Of these, the runs added for the analysis of the band edges (methods run: r²SCAN+rVV10) used 15 vCPU-minutes.", "A calculation may also rest on runs that weren't added for it."]}}